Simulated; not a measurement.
{"material": "amorphous Al₀.₉Mg₀.₁O₁.₄₅ on InP", "family": "amorphous insulators on silicon, germanium and other cubic channels", "design": {"channel": "InP", "host": "Al", "guest": "Mg", "share": 0.1, "nitrogen": 0}, "what": "one periodic stack of amorphous Al₀.₉Mg₀.₁O₁.₄₅ and InP(001), with two interfaces", "formula": "Al64In48Mg7O115P40", "method": "A stack is periodic, with two abrupt interfaces on InP(001), and has no native oxide, interlayer, hydrogen or fixed charge. Both of the channel's faces end in In. The insulator has just enough extra anions to take the electrons of the faces' cut bonds. The insulator was melted and quenched between the faces by the learned potential PET-MAD, with every mass set to 25 u, under restraints that keep the channel whole, its back bonds free of anions, the anions apart and the film unpolarised. Then r²SCAN relaxed it for up to about eight steps at one k-point, with the channel's inner planes held, and lined up the two sides by the potentials at their atoms. The insulator's edges are medians over 6 cells of the glass alone, which PET-MAD quenched and r²SCAN relaxed. They are from PBE0 with 1/ε∞ of exact exchange, in one snapshot of PET-MAD's zero-point and 300 K vibrations. The channel's edges are HSE06's at r²SCAN's lattice, with the valence edge raised as spin–orbit coupling raises r²SCAN's. The code is our DFT code, but for the channel's lattice and spin–orbit shift and the glass's ε∞, which are VASP's.", "check_against_measurements": {"summary": "This method failed its check, against internal photoemission from one group on 12 channels and photoemission from seven groups on silicon. Between channels, a change in the insulator's conduction edge over the channel's valence edge was 0.68 eV off (root mean square), where 0.5 was allowed and predicting no change gives 0.70. A change of insulator was 0.69 eV off for electrons, against 0.64, and 0.87 for holes, against 0.92. Without silica, both were about twice as far off as predicting no change. Against internal photoemission, the conduction edges of insulators other than silica lay 0.5 eV too low on silicon, on average, and 0.5 eV too high on germanium. Barriers for holes were 0.7 eV too high on average, and Al₂O₃'s and HfO₂'s on silicon 0.9 to 2.3 eV too high. Nine of the alloy channels weren't compared, SiGe among them. The channel's gap, which the barrier for electrons subtracts, is unchecked, as are the density, the permittivity and the bonds.", "properties": {}}, "caveats": ["The potential feels no long-range field, and it sets where the ions near the interface end up, and so the interface's dipole. Melting eight pairs again in r²SCAN moved their mean barriers by up to 0.7 eV, and the standard errors leave that out.", "A stack has a gap if r²SCAN gives it over 0.3 eV at its one k-point. The others are averaged in, and the mean is unsound if they are the majority.", "By our own rule, a cell is partly crystallised if its cations' strongest Bragg peak is over half a perfect crystal's. Glassy ones have 0.15 to 0.4 of it, and some lie between.", "The hybrid's gaps of these glasses can miss those of real films by about 2 eV either way. Silica's is 9.9 eV against a measured 8.9 (Afanas'ev and Stesmans, 2000)."], "against_photoemission": "This very pair wasn't compared. In the check's Al₂O₃ on InP, the insulator's conduction edge over the channel's valence edge is within 0.1 eV of one group's measured value, and the barrier for holes is 1.08 eV above what follows from that group's gap of the insulator. This design may miss by another amount.", "this_stack": {"electron_barrier_ev": 2.812, "hole_barrier_ev": 2.94, "r2scan_gap_at_one_k_point_ev": 1.761}, "mean_of_all_stacks": {"electron_barrier_ev": 2.749, "hole_barrier_ev": 3.005, "percent_with_a_gap": 90.0}, "partly_crystallised": false, "strongest_bragg_peak_of_the_cations": 0.16, "mean_atom_of_the_channel_faces": {"bonds_to_insulator_anions": 2.375, "bonds_to_insulator_cations": 0.562, "bonds_along_the_face": 0.0, "share_with_under_four_bonds": 0.0}, "largest_force_left_ev_angstrom": 0.093, "quench_ps": 13.8, "structure_from_learned_potential": {"lattice_angstrom": [[11.81, 0.0, 0.0], [0.0, 11.81, 0.0], [0.0, 0.0, 32.805]], "sites_fractional": [["In", 0.9764, 0.957, 0.452], ["In", 0.259, 0.3148, 0.4523], ["In", 0.9962, 0.5104, 0.44], ["In", 0.2367, 0.7385, 0.4367], ["In", 0.51, 0.0513, 0.4461], ["In", 0.7699, 0.2518, 0.46], ["In", 0.5117, 0.5227, 0.4568], ["In", 0.7331, 0.7581, 0.4428], ["P", 0.1268, 0.3857, 0.3991], ["P", 0.3583, 0.1482, 0.4078], ["P", 0.1196, 0.879, 0.3999], ["P", 0.3853, 0.622, 0.4035], ["P", 0.6336, 0.3772, 0.4138], ["P", 0.8815, 0.1199, 0.4104], ["P", 0.6111, 0.893, 0.4037], ["P", 0.8601, 0.6301, 0.4005], ["In", 0.9991, 0.2442, 0.3613], ["In", 0.2532, 0.0069, 0.36], ["In", 0.9966, 0.7481, 0.358], ["In", 0.257, 0.5053, 0.3569], ["In", 0.5042, 0.258, 0.3629], ["In", 0.7536, 0.0056, 0.361], ["In", 0.5028, 0.7548, 0.3589], ["In", 0.7434, 0.4927, 0.3601], ["P", 0.125, 0.125, 0.315], ["P", 0.375, 0.375, 0.315], ["P", 0.125, 0.625, 0.315], ["P", 0.375, 0.875, 0.315], ["P", 0.625, 0.125, 0.315], ["P", 0.875, 0.375, 0.315], ["P", 0.625, 0.625, 0.315], ["P", 0.875, 0.875, 0.315], ["In", 0.0, 0.0, 0.27], ["In", 0.25, 0.25, 0.27], ["In", 0.0, 0.5, 0.27], ["In", 0.25, 0.75, 0.27], ["In", 0.5, 0.0, 0.27], ["In", 0.75, 0.25, 0.27], ["In", 0.5, 0.5, 0.27], ["In", 0.75, 0.75, 0.27], ["P", 0.125, 0.375, 0.225], ["P", 0.375, 0.125, 0.225], ["P", 0.125, 0.875, 0.225], ["P", 0.375, 0.625, 0.225], ["P", 0.625, 0.375, 0.225], ["P", 0.875, 0.125, 0.225], ["P", 0.625, 0.875, 0.225], ["P", 0.875, 0.625, 0.225], ["In", 0.0, 0.25, 0.18], ["In", 0.25, 0.0, 0.18], ["In", 0.0, 0.75, 0.18], ["In", 0.25, 0.5, 0.18], ["In", 0.5, 0.25, 0.18], ["In", 0.75, 0.0, 0.18], ["In", 0.5, 0.75, 0.18], ["In", 0.75, 0.5, 0.18], ["P", 0.125, 0.125, 0.135], ["P", 0.375, 0.375, 0.135], ["P", 0.125, 0.625, 0.135], ["P", 0.375, 0.875, 0.135], ["P", 0.625, 0.125, 0.135], ["P", 0.875, 0.375, 0.135], ["P", 0.625, 0.625, 0.135], ["P", 0.875, 0.875, 0.135], ["In", 0.0034, 0.9919, 0.0907], ["In", 0.2578, 0.249, 0.0908], ["In", 0.0075, 0.4991, 0.0911], ["In", 0.2518, 0.7474, 0.0899], ["In", 0.5071, 0.9999, 0.0885], ["In", 0.7475, 0.2477, 0.0904], ["In", 0.5049, 0.4925, 0.0902], ["In", 0.758, 0.7469, 0.0893], ["P", 0.1544, 0.3949, 0.0478], ["P", 0.3853, 0.1324, 0.0414], ["P", 0.1207, 0.861, 0.0444], ["P", 0.3756, 0.6174, 0.0463], ["P", 0.6185, 0.3609, 0.044], ["P", 0.8728, 0.1159, 0.0475], ["P", 0.6385, 0.8803, 0.0431], ["P", 0.9036, 0.6374, 0.0462], ["In", 0.0258, 0.2457, 0.0254], ["In", 0.2367, 0.0069, 0.0103], ["In", 0.0378, 0.7308, 0.9825], ["In", 0.2531, 0.5389, 0.9862], ["In", 0.4596, 0.2668, 0.9845], ["In", 0.7853, 0.9744, 0.9945], ["In", 0.5209, 0.7297, 0.0095], ["In", 0.7638, 0.5006, 0.0206], ["O", 0.0198, 0.8468, 0.8164], ["Al", 0.3082, 0.0675, 0.8193], ["Al", 0.9807, 0.4422, 0.9508], ["Al", 0.9686, 0.317, 0.5182], ["Al", 0.1948, 0.2534, 0.5475], ["O", 0.3807, 0.9445, 0.5838], ["O", 0.5176, 0.7139, 0.9446], ["Al", 0.9808, 0.0444, 0.6287], ["Al", 0.06, 0.7108, 0.8025], ["Mg", 0.2363, 0.5156, 0.8135], ["O", 0.3974, 0.4098, 0.8018], ["Al", 0.2324, 0.8244, 0.933], ["Al", 0.1629, 0.4643, 0.5525], ["Al", 0.9769, 0.5405, 0.8645], ["O", 0.5353, 0.7322, 0.8605], ["Al", 0.8504, 0.7952, 0.5305], ["Al", 0.938, 0.6406, 0.7232], ["O", 0.0229, 0.1341, 0.6667], ["Al", 0.0549, 0.1692, 0.9452], ["O", 0.8281, 0.9138, 0.7847], ["O", 0.9855, 0.9036, 0.6498], ["Mg", 0.8534, 0.2829, 0.7404], ["Al", 0.8017, 0.3359, 0.6348], ["O", 0.4051, 0.1757, 0.9248], ["O", 0.5361, 0.5615, 0.7337], ["Al", 0.7628, 0.6277, 0.601], ["Al", 0.9141, 0.9661, 0.8311], ["Al", 0.6207, 0.7301, 0.5271], ["Al", 0.2771, 0.1013, 0.9168], ["O", 0.663, 0.6246, 0.9947], ["O", 0.9624, 0.398, 0.6482], ["O", 0.9023, 0.8598, 0.9694], ["O", 0.6368, 0.504, 0.9185], ["Al", 0.7559, 0.121, 0.9011], ["Al", 0.3886, 0.9232, 0.8744], ["O", 0.7313, 0.2978, 0.8302], ["O", 0.6192, 0.6607, 0.4782], ["Al", 0.9981, 0.7455, 0.6549], ["Al", 0.7207, 0.3778, 0.9331], ["O", 0.8899, 0.8889, 0.8798], ["O", 0.337, 0.6526, 0.8162], ["Al", 0.7729, 0.1132, 0.6776], ["O", 0.2426, 0.1487, 0.7096], ["Al", 0.5139, 0.1387, 0.717], ["O", 0.644, 0.6944, 0.6178], ["O", 0.0917, 0.6478, 0.4604], ["Al", 0.6383, 0.013, 0.5166], ["O", 0.3971, 0.7418, 0.7313], ["O", 0.3886, 0.4275, 0.96], ["Al", 0.4173, 0.4079, 0.528], ["Al", 0.2956, 0.687, 0.7649], ["Al", 0.6497, 0.6352, 0.9427], ["O", 0.7716, 0.4174, 0.7616], ["Al", 0.215, 0.6487, 0.6178], ["O", 0.7812, 0.4847, 0.6221], ["O", 0.797, 0.2601, 0.6821], ["O", 0.158, 0.2765, 0.6019], ["O", 0.0263, 0.2281, 0.7501], ["O", 0.6196, 0.7933, 0.701], ["O", 0.7147, 0.0714, 0.5581], ["O", 0.83, 0.4509, 0.9603], ["Mg", 0.4766, 0.0197, 0.6273], ["Al", 0.0917, 0.1377, 0.7128], ["O", 0.6171, 0.5293, 0.8232], ["Al", 0.7398, 0.4386, 0.8116], ["O", 0.6372, 0.0323, 0.7928], ["Al", 0.3409, 0.6699, 0.531], ["Al", 0.394, 0.6796, 0.8642], ["Al", 0.9051, 0.5329, 0.6544], ["O", 0.97, 0.0676, 0.9255], ["O", 0.6771, 0.2666, 0.6079], ["Al", 0.4182, 0.8049, 0.5896], ["O", 0.8543, 0.8802, 0.5751], ["Al", 0.9657, 0.9217, 0.9252], ["Al", 0.3507, 0.2477, 0.6823], ["O", 0.1927, 0.5937, 0.5334], ["O", 0.1639, 0.207, 0.9094], ["O", 0.0307, 0.4313, 0.8986], ["O", 0.0801, 0.9642, 0.5], ["O", 0.4117, 0.3592, 0.4766], ["O", 0.2336, 0.713, 0.9684], ["Mg", 0.6984, 0.5343, 0.7308], ["Al", 0.5511, 0.7141, 0.7375], ["Al", 0.1152, 0.7015, 0.5097], ["Al", 0.769, 0.2091, 0.5687], ["O", 0.1032, 0.7422, 0.6173], ["Al", 0.8152, 0.7633, 0.7851], ["O", 0.9275, 0.3766, 0.4712], ["Al", 0.3047, 0.0146, 0.7257], ["O", 0.0386, 0.6008, 0.6845], ["Al", 0.8636, 0.3055, 0.857], ["O", 0.5314, 0.3631, 0.5545], ["Al", 0.3445, 0.7805, 0.6822], ["O", 0.4345, 0.116, 0.6724], ["Al", 0.5178, 0.9456, 0.786], ["O", 0.0686, 0.5479, 0.9723], ["Al", 0.4896, 0.4633, 0.8398], ["O", 0.2268, 0.3835, 0.8509], ["O", 0.9406, 0.781, 0.7066], ["O", 0.9978, 0.7504, 0.5355], ["Mg", 0.0223, 0.8502, 0.5829], ["O", 0.2446, 0.9922, 0.7773], ["O", 0.6283, 0.9329, 0.624], ["O", 0.4473, 0.0299, 0.7473], ["O", 0.8217, 0.2605, 0.522], ["O", 0.9344, 0.6693, 0.7757], ["O", 0.892, 0.6667, 0.6275], ["Al", 0.4927, 0.4394, 0.9199], ["O", 0.0868, 0.5874, 0.831], ["O", 0.2801, 0.9072, 0.6921], ["Al", 0.7519, 0.0295, 0.7544], ["O", 0.8612, 0.8364, 0.4769], ["O", 0.7266, 0.0513, 0.9449], ["Al", 0.6252, 0.6926, 0.8168], ["O", 0.676, 0.8687, 0.5201], ["O", 0.6539, 0.095, 0.7113], ["O", 0.506, 0.9351, 0.9045], ["O", 0.5883, 0.3169, 0.9456], ["O", 0.2713, 0.9712, 0.9476], ["Mg", 0.4222, 0.4433, 0.7411], ["O", 0.407, 0.1812, 0.8372], ["O", 0.4094, 0.3111, 0.631], ["Al", 0.3191, 0.2946, 0.823], ["O", 0.2577, 0.374, 0.6768], ["O", 0.2743, 0.0237, 0.8713], ["O", 0.2146, 0.1951, 0.8076], ["O", 0.7051, 0.6747, 0.7663], ["O", 0.0645, 0.9879, 0.7319], ["O", 0.0069, 0.269, 0.8427], ["O", 0.7995, 0.158, 0.7753], ["Al", 0.108, 0.9312, 0.7809], ["O", 0.2557, 0.117, 0.5391], ["O", 0.4173, 0.9548, 0.824], ["O", 0.2573, 0.7655, 0.4995], ["O", 0.482, 0.7483, 0.5448], ["O", 0.8624, 0.457, 0.8445], ["Al", 0.9573, 0.9273, 0.7024], ["O", 0.4491, 0.8059, 0.6429], ["O", 0.0521, 0.1959, 0.5328], ["O", 0.4512, 0.2786, 0.7235], ["O", 0.7571, 0.6771, 0.5477], ["Al", 0.1059, 0.0579, 0.5376], ["O", 0.711, 0.7516, 0.916], ["O", 0.6278, 0.1399, 0.8709], ["O", 0.1626, 0.3551, 0.5057], ["O", 0.2976, 0.3734, 0.5602], ["O", 0.4856, 0.0195, 0.5095], ["O", 0.0585, 0.0131, 0.5848], ["Mg", 0.1944, 0.524, 0.6948], ["O", 0.0014, 0.2988, 0.9633], ["O", 0.9214, 0.6459, 0.894], ["Al", 0.6017, 0.8006, 0.6496], ["Al", 0.0168, 0.3283, 0.6061], ["O", 0.8272, 0.0894, 0.8528], ["O", 0.3196, 0.7921, 0.889], ["O", 0.1674, 0.7652, 0.7706], ["O", 0.1285, 0.1323, 0.9896], ["O", 0.8388, 0.0104, 0.7099], ["O", 0.4175, 0.5519, 0.5129], ["Al", 0.4971, 0.2011, 0.8814], ["O", 0.1931, 0.5017, 0.6082], ["O", 0.8029, 0.2737, 0.9059], ["O", 0.2583, 0.543, 0.7513], ["Al", 0.3941, 0.0577, 0.5503], ["O", 0.4251, 0.5415, 0.8815], ["Al", 0.2722, 0.3732, 0.621], ["O", 0.6644, 0.1019, 0.4737], ["Al", 0.5716, 0.8082, 0.9064], ["Al", 0.7111, 0.1457, 0.821], ["Al", 0.0633, 0.1869, 0.8001], ["O", 0.4806, 0.1378, 0.5826], ["Al", 0.1162, 0.3206, 0.8769], ["O", 0.8339, 0.5592, 0.7008], ["Al", 0.5241, 0.2749, 0.5962], ["O", 0.0324, 0.0461, 0.811], ["O", 0.3139, 0.7019, 0.5837], ["Al", 0.7506, 0.9671, 0.5962], ["O", 0.2709, 0.6564, 0.6674], ["O", 0.5517, 0.7991, 0.7847], ["Al", 0.829, 0.753, 0.8828], ["O", 0.8889, 0.2527, 0.5982], ["O", 0.7621, 0.7368, 0.8353], ["O", 0.0188, 0.4118, 0.559], ["O", 0.825, 0.0588, 0.6299], ["O", 0.0866, 0.8358, 0.9281], ["O", 0.5021, 0.3508, 0.8747]]}, "structure_after_r2scan": {"lattice_angstrom": [[11.81, 0.0, 0.0], [0.0, 11.81, 0.0], [0.0, 0.0, 32.805]], "sites_fractional": [["In", 0.9706, 0.9507, 0.4521], ["In", 0.255, 0.3106, 0.4524], ["In", 0.9902, 0.5056, 0.4407], ["In", 0.231, 0.7355, 0.4369], ["In", 0.5037, 0.0455, 0.4451], ["In", 0.7629, 0.2466, 0.4595], ["In", 0.5036, 0.5171, 0.4571], ["In", 0.725, 0.7546, 0.4432], ["P", 0.123, 0.3841, 0.3994], ["P", 0.3541, 0.1464, 0.4074], ["P", 0.1164, 0.8779, 0.4001], ["P", 0.3809, 0.62, 0.4038], ["P", 0.6297, 0.3753, 0.4139], ["P", 0.8789, 0.1171, 0.4107], ["P", 0.6069, 0.8902, 0.403], ["P", 0.8561, 0.6288, 0.4012], ["In", 0.997, 0.2417, 0.3615], ["In", 0.2509, 0.0043, 0.3599], ["In", 0.9942, 0.7451, 0.3585], ["In", 0.254, 0.5027, 0.3572], ["In", 0.5025, 0.2562, 0.3632], ["In", 0.752, 0.0036, 0.3612], ["In", 0.4995, 0.7511, 0.3588], ["In", 0.7415, 0.4907, 0.3603], ["P", 0.125, 0.125, 0.315], ["P", 0.375, 0.375, 0.315], ["P", 0.125, 0.625, 0.315], ["P", 0.375, 0.875, 0.315], ["P", 0.625, 0.125, 0.315], ["P", 0.875, 0.375, 0.315], ["P", 0.625, 0.625, 0.315], ["P", 0.875, 0.875, 0.315], ["In", 0.0, 0.0, 0.27], ["In", 0.25, 0.25, 0.27], ["In", 0.0, 0.5, 0.27], ["In", 0.25, 0.75, 0.27], ["In", 0.5, 0.0, 0.27], ["In", 0.75, 0.25, 0.27], ["In", 0.5, 0.5, 0.27], ["In", 0.75, 0.75, 0.27], ["P", 0.125, 0.375, 0.225], ["P", 0.375, 0.125, 0.225], ["P", 0.125, 0.875, 0.225], ["P", 0.375, 0.625, 0.225], ["P", 0.625, 0.375, 0.225], ["P", 0.875, 0.125, 0.225], ["P", 0.625, 0.875, 0.225], ["P", 0.875, 0.625, 0.225], ["In", 0.0, 0.25, 0.18], ["In", 0.25, 0.0, 0.18], ["In", 0.0, 0.75, 0.18], ["In", 0.25, 0.5, 0.18], ["In", 0.5, 0.25, 0.18], ["In", 0.75, 0.0, 0.18], ["In", 0.5, 0.75, 0.18], ["In", 0.75, 0.5, 0.18], ["P", 0.125, 0.125, 0.135], ["P", 0.375, 0.375, 0.135], ["P", 0.125, 0.625, 0.135], ["P", 0.375, 0.875, 0.135], ["P", 0.625, 0.125, 0.135], ["P", 0.875, 0.375, 0.135], ["P", 0.625, 0.625, 0.135], ["P", 0.875, 0.875, 0.135], ["In", 0.0032, 0.9914, 0.0902], ["In", 0.2579, 0.2482, 0.0905], ["In", 0.0071, 0.499, 0.0911], ["In", 0.2506, 0.7477, 0.0897], ["In", 0.5066, 0.9997, 0.0885], ["In", 0.7467, 0.2475, 0.0901], ["In", 0.5045, 0.4924, 0.0898], ["In", 0.7567, 0.7473, 0.0888], ["P", 0.1546, 0.3954, 0.0476], ["P", 0.3823, 0.1287, 0.0408], ["P", 0.115, 0.8556, 0.0434], ["P", 0.3707, 0.6146, 0.0458], ["P", 0.6143, 0.3573, 0.0432], ["P", 0.8713, 0.1146, 0.0468], ["P", 0.6365, 0.8803, 0.0426], ["P", 0.9007, 0.6348, 0.0454], ["In", 0.0252, 0.2454, 0.0257], ["In", 0.2327, 0.0025, 0.0098], ["In", 0.028, 0.7228, 0.9816], ["In", 0.2462, 0.5337, 0.9858], ["In", 0.4512, 0.261, 0.9834], ["In", 0.7823, 0.9743, 0.9935], ["In", 0.5162, 0.7294, 0.01], ["In", 0.7588, 0.4983, 0.0198], ["O", 0.0044, 0.8383, 0.815], ["Al", 0.2945, 0.0599, 0.8184], ["Al", 0.9709, 0.4353, 0.9498], ["Al", 0.9571, 0.3107, 0.5185], ["Al", 0.1858, 0.249, 0.5469], ["O", 0.3725, 0.9392, 0.5826], ["O", 0.5084, 0.7107, 0.9452], ["Al", 0.9694, 0.0391, 0.628], ["Al", 0.0465, 0.7028, 0.8015], ["Mg", 0.2218, 0.5083, 0.8128], ["O", 0.3832, 0.4027, 0.8012], ["Al", 0.2226, 0.8175, 0.9328], ["Al", 0.154, 0.4591, 0.5524], ["Al", 0.963, 0.5329, 0.8639], ["O", 0.5239, 0.7253, 0.8605], ["Al", 0.8408, 0.7898, 0.5303], ["Al", 0.9249, 0.6343, 0.7222], ["O", 0.0121, 0.1287, 0.6657], ["Al", 0.0458, 0.1632, 0.946], ["O", 0.8131, 0.9066, 0.7844], ["O", 0.9731, 0.8976, 0.6488], ["Mg", 0.8384, 0.2751, 0.74], ["Al", 0.7906, 0.3292, 0.6344], ["O", 0.3919, 0.1707, 0.9236], ["O", 0.5234, 0.5561, 0.7328], ["Al", 0.7516, 0.6216, 0.6008], ["Al", 0.8999, 0.9588, 0.8306], ["Al", 0.611, 0.7246, 0.5266], ["Al", 0.2643, 0.0952, 0.9161], ["O", 0.6569, 0.6224, 0.9947], ["O", 0.951, 0.3915, 0.6478], ["O", 0.8927, 0.8526, 0.9688], ["O", 0.626, 0.4997, 0.9188], ["Al", 0.7396, 0.1157, 0.9001], ["Al", 0.3765, 0.9173, 0.8737], ["O", 0.7184, 0.2901, 0.8293], ["O", 0.6106, 0.6555, 0.4778], ["Al", 0.9872, 0.7385, 0.6542], ["Al", 0.7106, 0.373, 0.9327], ["O", 0.8801, 0.8816, 0.8794], ["O", 0.3255, 0.6442, 0.816], ["Al", 0.7592, 0.1062, 0.677], ["O", 0.2297, 0.1414, 0.7095], ["Al", 0.5004, 0.1315, 0.7166], ["O", 0.6346, 0.6891, 0.6186], ["O", 0.0843, 0.6463, 0.4598], ["Al", 0.6304, 0.0076, 0.5155], ["O", 0.3844, 0.7361, 0.7313], ["O", 0.3806, 0.4222, 0.9598], ["Al", 0.4085, 0.4045, 0.5286], ["Al", 0.2835, 0.6798, 0.7648], ["Al", 0.6396, 0.6312, 0.9428], ["O", 0.7562, 0.4093, 0.7609], ["Al", 0.2044, 0.6437, 0.6175], ["O", 0.7698, 0.478, 0.6213], ["O", 0.7847, 0.2527, 0.6815], ["O", 0.148, 0.2709, 0.6014], ["O", 0.0125, 0.2201, 0.7495], ["O", 0.6055, 0.7903, 0.7012], ["O", 0.704, 0.0653, 0.5575], ["O", 0.8207, 0.445, 0.9596], ["Mg", 0.465, 0.0162, 0.6265], ["Al", 0.0789, 0.1317, 0.7121], ["O", 0.6029, 0.5222, 0.8225], ["Al", 0.7254, 0.4311, 0.811], ["O", 0.6225, 0.0253, 0.7917], ["Al", 0.3308, 0.6653, 0.5311], ["Al", 0.3828, 0.6729, 0.8639], ["Al", 0.8932, 0.526, 0.6537], ["O", 0.9624, 0.0589, 0.9274], ["O", 0.6661, 0.2597, 0.6077], ["Al", 0.4088, 0.7996, 0.5894], ["O", 0.8432, 0.8759, 0.5744], ["Al", 0.9565, 0.9138, 0.9248], ["Al", 0.3389, 0.2417, 0.682], ["O", 0.1821, 0.589, 0.5332], ["O", 0.1507, 0.2002, 0.9085], ["O", 0.0166, 0.4227, 0.8974], ["O", 0.0738, 0.9569, 0.5003], ["O", 0.4078, 0.3549, 0.4772], ["O", 0.225, 0.7062, 0.9683], ["Mg", 0.6858, 0.5277, 0.7303], ["Al", 0.5387, 0.708, 0.7373], ["Al", 0.1063, 0.6979, 0.5095], ["Al", 0.7576, 0.2029, 0.5684], ["O", 0.0922, 0.7364, 0.6168], ["Al", 0.8028, 0.756, 0.7848], ["O", 0.9198, 0.371, 0.4713], ["Al", 0.2899, 0.0068, 0.7254], ["O", 0.0265, 0.595, 0.6839], ["Al", 0.8499, 0.2989, 0.8561], ["O", 0.5224, 0.363, 0.5557], ["Al", 0.3332, 0.7745, 0.6821], ["O", 0.4226, 0.111, 0.6716], ["Al", 0.5036, 0.9377, 0.7852], ["O", 0.0602, 0.5402, 0.9712], ["Al", 0.4746, 0.457, 0.8392], ["O", 0.2119, 0.375, 0.8496], ["O", 0.9276, 0.7745, 0.7056], ["O", 0.9877, 0.7447, 0.5352], ["Mg", 0.0115, 0.8453, 0.5826], ["O", 0.2302, 0.9836, 0.7769], ["O", 0.6165, 0.9273, 0.6234], ["O", 0.4327, 0.0223, 0.7466], ["O", 0.811, 0.2543, 0.5218], ["O", 0.9213, 0.6613, 0.7746], ["O", 0.8811, 0.6598, 0.6268], ["Al", 0.483, 0.4334, 0.9193], ["O", 0.0722, 0.58, 0.8304], ["O", 0.268, 0.901, 0.691], ["Al", 0.738, 0.0215, 0.7536], ["O", 0.8538, 0.8322, 0.477], ["O", 0.7148, 0.0452, 0.944], ["Al", 0.613, 0.6853, 0.8167], ["O", 0.6663, 0.8627, 0.5183], ["O", 0.6403, 0.0877, 0.7105], ["O", 0.4943, 0.9297, 0.9035], ["O", 0.5786, 0.3108, 0.9445], ["O", 0.2601, 0.965, 0.9469], ["Mg", 0.4092, 0.4373, 0.7407], ["O", 0.3932, 0.1748, 0.8357], ["O", 0.3987, 0.3063, 0.6313], ["Al", 0.3041, 0.2869, 0.8216], ["O", 0.2452, 0.3671, 0.6765], ["O", 0.2619, 0.0176, 0.8707], ["O", 0.2001, 0.1868, 0.8065], ["O", 0.6926, 0.6681, 0.7659], ["O", 0.0513, 0.9811, 0.731], ["O", 0.9923, 0.2608, 0.8416], ["O", 0.7863, 0.1494, 0.7746], ["Al", 0.0935, 0.9232, 0.7803], ["O", 0.2468, 0.1123, 0.5385], ["O", 0.4038, 0.9477, 0.8232], ["O", 0.2488, 0.7616, 0.4998], ["O", 0.4731, 0.7419, 0.545], ["O", 0.8485, 0.4503, 0.8435], ["Al", 0.9442, 0.9207, 0.7014], ["O", 0.4377, 0.7997, 0.6427], ["O", 0.0436, 0.1907, 0.5315], ["O", 0.4383, 0.2716, 0.7235], ["O", 0.7468, 0.6719, 0.5475], ["Al", 0.0979, 0.0532, 0.5373], ["O", 0.6998, 0.7473, 0.9156], ["O", 0.6131, 0.1338, 0.8696], ["O", 0.1581, 0.3511, 0.5053], ["O", 0.2888, 0.3688, 0.5606], ["O", 0.4778, 0.0158, 0.5085], ["O", 0.0479, 0.0087, 0.5843], ["Mg", 0.1833, 0.5186, 0.6943], ["O", 0.9928, 0.2933, 0.9637], ["O", 0.9083, 0.6379, 0.8939], ["Al", 0.5899, 0.7958, 0.6498], ["Al", 0.0067, 0.3215, 0.606], ["O", 0.8125, 0.0811, 0.8524], ["O", 0.3086, 0.7858, 0.8886], ["O", 0.1549, 0.7574, 0.7702], ["O", 0.1257, 0.1305, 0.9896], ["O", 0.8254, 0.0031, 0.709], ["O", 0.4063, 0.5476, 0.5126], ["Al", 0.4828, 0.1954, 0.88], ["O", 0.1836, 0.4968, 0.608], ["O", 0.7907, 0.2675, 0.9051], ["O", 0.2463, 0.5366, 0.7508], ["Al", 0.3855, 0.053, 0.5493], ["O", 0.4128, 0.535, 0.8814], ["Al", 0.262, 0.3675, 0.6208], ["O", 0.658, 0.0961, 0.4725], ["Al", 0.5601, 0.8031, 0.9062], ["Al", 0.6975, 0.1379, 0.8201], ["Al", 0.0487, 0.1783, 0.7994], ["O", 0.4694, 0.135, 0.5818], ["Al", 0.1017, 0.3118, 0.8758], ["O", 0.8215, 0.5521, 0.7001], ["Al", 0.5132, 0.2713, 0.5964], ["O", 0.0183, 0.0378, 0.8105], ["O", 0.3033, 0.6979, 0.5836], ["Al", 0.739, 0.9617, 0.5958], ["O", 0.2601, 0.6505, 0.667], ["O", 0.5381, 0.7912, 0.7849], ["Al", 0.8174, 0.7464, 0.8825], ["O", 0.8782, 0.2474, 0.5974], ["O", 0.7507, 0.729, 0.835], ["O", 0.0105, 0.4045, 0.5588], ["O", 0.8135, 0.0534, 0.6294], ["O", 0.0767, 0.8265, 0.9273], ["O", 0.4898, 0.3448, 0.874]]}, "definitions": "The barrier for holes is the channel's valence edge less the insulator's, and that for electrons is the insulator's conduction edge less the channel's. By our own rule, the glass's valence edge passes over one filled level for every 20 anions, which in oxides usually puts it 0.2 to 0.7 eV under the highest, and with nitrogen can put it further. Its conduction edge passes over up to as many empty levels that are spread over fewer than ten atoms.", "run_times": ["r²SCAN and HSE06 on the channel's crystal in our DFT code (8 atoms): 28 s on 16 vCPUs (AMD EPYC).", "melt, quench and vibrations of the glass with PET-MAD, 6 runs (125 atoms): 3,907 to 4,171 s each on 4 vCPUs (AMD EPYC).", "r²SCAN relaxation of the glass in our DFT code, 6 runs (125 atoms): 93 to 195 s each on 16 vCPUs (AMD EPYC).", "levels of the glass in our DFT code, once with HSE06 and twice with dielectric-dependent PBE0, 6 runs (125 atoms): 194 to 330 s each on 16 vCPUs (AMD EPYC).", "melt and quench of the insulator on the channel with PET-MAD, 10 runs (274 atoms): 1,284 to 1,619 s each on 16 vCPUs (AMD EPYC).", "r²SCAN relaxation of the stack in our DFT code, 10 runs (274 atoms): 150 to 341 s each on 16 vCPUs (AMD EPYC, Intel Xeon)."]}